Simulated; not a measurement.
{"title": "Dissociative adsorption, on bare Ni(111): MoO₂Cl₂ dissociates at its bond to Cl", "sort": "dissociative adsorption", "process": "Steps of this sort occur in chemical vapour and atomic layer deposition. These molecules and this surface are one of many combinations that were calculated for comparison, and need not be a working process.", "equation": "MoO₂Cl₂ → MoO₂Cl* + Cl*", "notation": "A star marks what is bound to the surface.", "surface": "bare Ni(111)", "molecules": ["MoO₂Cl₂, dichlorodioxomolybdenum"], "series": [{"series": "on several surfaces: MoO₂Cl₂ dissociates at its bond to Cl", "what_changes": "the surface", "here": "bare Ni(111)"}, {"series": "on bare Ni(111): a precursor of Mo dissociates at its bond to Cl", "what_changes": "the rest of the precursor", "here": "MoO₂Cl₂"}], "method": {"slab": "The slab was cut from the bulk crystal, with 4 atomic layers. The lowest 2 are held at the bulk's places. The cell has r²SCAN+rVV10's own lattice constants. For this record DFT relaxed all but the 32 held atoms of the slab's 64 (Ni₆₄), in a periodic cell of 9.80 by 9.80 Å at 120° (0.83 nm²) that is 25 Å high.", "dft": "Plane-wave PAW DFT in our DFT code, with a cutoff of 540 eV (around which the plane waves fade out), a 3×3 mesh of k-points shifted from Γ by 0.5 and 0.5 of a step, Gaussian smearing of 0.2 eV and a dipole correction. Each gas is one molecule in a box, at the same cutoff. Structures were converged on r²SCAN+rVV10's own forces, to 0.03 eV/Å unless a doubt says otherwise, by our optimiser, in which a learned potential only chooses the next point. Each energy is then a single point with a search for lower electronic states, magnetic ones included. That search keeps the metal's magnetic order.", "search": "Paths were searched with the potential PET-MAD (PET-MAD-S 1.6, learned from r²SCAN without spin), with D3(BJ) added. From 6 choices of reacting atoms it relaxed 224 poses with the bonds half made, tried to climb from 38 of them to saddles, and drove the bonds from 20 other starts, and found 19 paths, repeats included. The choices were of these sorts: over one Ni atom; with the molecule's Mo brought to a Ni atom bonded to nine Ni, and its Cl to a Ni atom bonded to nine Ni; with only the ligand brought to a Ni atom bonded to nine Ni. A second learned potential made 188 further searches for saddles and relaxed 200 poses of the adsorbed gas. The path that is given began as the second potential's proposal. 7 of the lowest paths were then tried in DFT. The record gives one that runs downhill from the gas if there is one, and otherwise the lowest, preferring those without side reactions. A lower path, or another reaction altogether, may exist. Any barrier between the gas and the path's start wasn't searched for in DFT.", "zero_point_terms": "They are harmonic, from the vibrations of 6 atoms at and around the reacting bonds, with all the others held. Each is for r²SCAN+rVV10's own states, and needn't suit a method whose value is between others.", "warnings": "The optimiser's points go through the program's interface for dynamics, which can warn of a trajectory's energy whenever the search jumps to an unrelated structure. A real change of electronic state at a given structure shows against its single point, and is then listed as a doubt."}, "known_errors": ["This sort of step missed our check against measurements. Against 10 barriers from the gas to the dissociation of H₂, CH₄ and NH₃ on elemental metals, derived from experiments, r²SCAN+rVV10 was off by 0.34 eV on average (55% of their mean size), and too low in 9. Of 24 differences over 0.3 eV between those cases, r²SCAN+rVV10 had the right sign in 24, and was off by 0.26 eV (35%) on average. Most of the references are for a rigid face, where ours relaxes. That of H₂ on Ru is on the way in from the gas, where ours is a later saddle. No precursor was checked.", "In 97 random steps of this kind, searched with one potential, a second search with twice the tries found a path more than 0.1 eV lower, or one with no barrier, in 16, where barriers averaged 0.9 eV. Three slower ones hadn't ended, and neither search can find a mechanism that wasn't among its routes.", "On our structures, mostly of non-metals, VASP's single points repeated 133 of r²SCAN+rVV10's barriers to 0.008 eV on average (1% of their mean size), and 159 reaction energies to 0.012 eV (1%). A finer k-mesh moved such values by under 0.01 eV on average (under 1%), and by 0.17 eV at most.", "Energies are electronic ones, extrapolated to no smearing, with no zero-point, thermal or entropy terms and no spin–orbit coupling. They hold for this slab and coverage, and the slab's size wasn't varied for this case."], "reacting_bonds": {"site_and_mechanism": "with only the ligand brought to a Ni atom bonded to nine Ni", "bonds_to_break": ["Mo65–Cl69"], "pairs_that_the_search_drew_together": ["Cl69–Ni51"]}, "outcome": "No barrier was found along this path. DFT followed it downhill to the reacted state. It starts 0.48 eV below the reactants apart, with the gas's nearest atom 3.3 Å from one of the surface's. The gas can also stay whole, as the adsorbed complex, and the barrier from that is unknown.", "values": [{"quantity": "barrier from the path's start to its end", "definition": "No saddle was found, in r²SCAN+rVV10. The other methods didn't test that.", "eV": {"r²SCAN+rVV10": 0.0}}, {"quantity": "adsorption energy", "definition": "The energy of the adsorbed complex less that of the reactants apart. It's negative where the gas binds, before it reacts. Places near the reacting sites were searched, and DFT also began from the lowest pose of a separate search over the whole face.", "eV": {"r²SCAN+rVV10": -2.45, "rev-vdW-DF2": -1.66, "RPBE": 0.11}, "zero_point_term_to_add_eV": {"r²SCAN+rVV10": -0.01}}, {"quantity": "reaction energy", "definition": "The energy of the path's end less that of the reactants apart. It's negative where the step releases energy. The product is the minimum in which this path ends, and may not be the lowest.", "eV": {"r²SCAN+rVV10": -2.91, "rev-vdW-DF2": -2.09, "RPBE": -0.36}, "zero_point_term_to_add_eV": {"r²SCAN+rVV10": -0.01}}, {"quantity": "reaction energy to the lowest product found", "definition": "The same equation's energy, to the lowest product of a separate search over sites and conformers, which a learned potential proposed and DFT relaxed. No path to that product was calculated. This case's series take this value. Its route or site, before it relaxed: over one Ni atom. In it Mo65 is bonded to O67, O66, Cl69, Ni55, Ni56 and Ni60; Cl68 is bonded to Ni63, Ni51 and Ni62.", "eV": {"r²SCAN+rVV10": -3.1, "rev-vdW-DF2": -2.38, "RPBE": -0.78}}], "notes": ["DFT's first path had no barrier, and ended on the surface, before anything left, at -2.91 eV from the reactants apart in r²SCAN+rVV10. It then tried the proposed paths whose products the potential put lower. That gave a path whose saddles and end reach -2.94 eV, and whose last energy, with any further reactions, is -2.94 eV. It was less sound or not clearly better, so this record gives the first. The first's last energy is -2.91 eV."], "states": {"about": "All of these are r²SCAN+rVV10's, unless a key names another method. An atom's number is its place in the cell, and a bonded neighbour is any atom within about 1.3 times the sum of the covalent radii, which at a saddle can be a mere contact. Energies count from the surface before the step, with any arriving gas far away. Atoms' moments are Hirshfeld's. Where a molecule has no bound empty level, its LUMO is a state of its box. A d band's centre is taken from 10 eV below the Fermi level to 5 eV above. The dipole is the whole cell's, and is positive where its positive end is on top.", "in_order": [{"state": "the surface before the step", "is": "a minimum", "bonded_neighbours_Å": {"Ni51": "9 Ni at 2.44 to 2.45"}, "bader_charges_e": {"Ni51": -0.03}, "moments_muB": {"cell": 50.64, "Ni51": 0.81}, "work_function_eV": 4.99, "d_band_centres_from_the_fermi_level_eV": {"Ni51": -1.93}, "cell's_moment_by_method_muB": {"r²SCAN+rVV10": 50.6, "rev-vdW-DF2": 41.1, "RPBE": 41.9}, "dipole_e_Å": 0.0}, {"state": "the arriving gas", "is": "a molecule of MoO₂Cl₂", "lengths_Å": {"Mo65–Cl69": 2.25}, "bonded_neighbours_Å": {"Mo65": "O66 1.68, O67 1.68, Cl69 2.25, Cl68 2.25", "Cl69": "Mo65 2.25"}, "bader_charges_e": {"Mo65": 2.46, "Cl69": -0.48}, "homo_lumo_gap_eV": {"r²SCAN+rVV10": 4.18}}, {"state": "the adsorbed complex", "is": "a minimum off the path, the lowest that was found with the gas whole, which may lie at another site", "energy_eV": -2.45, "lengths_Å": {"Mo65–Cl69": 2.54, "Mo65–Ni61": 2.49, "Mo65–Ni50": 2.59}, "bonded_neighbours_Å": {"Ni50": "O67 1.97, 9 Ni at 2.33 to 2.51, Mo65 2.59", "Ni61": "9 Ni at 2.42 to 2.51, Mo65 2.49", "Mo65": "O66 1.67, O67 1.96, Cl68 2.49, Cl69 2.54, Ni61 2.49, Ni50 2.59, Ni62 2.92, Ni49 3.03", "Cl69": "Ni62 2.39, Ni57 2.40, Mo65 2.54"}, "bader_charges_e": {"Ni50": 0.1, "Ni61": -0.18, "Mo65": 1.9, "Cl69": -0.56, "sum over the atoms from the gas": -1.05}, "moments_muB": {"cell": 48.95, "Ni50": 0.67, "Ni61": 0.44, "Mo65": -0.76, "Cl69": 0.03}, "work_function_eV": 5.35, "dipole_e_Å": -0.17, "other_bonds_since_the_reactants": "Ni49–Mo65, Ni49–O67, Ni50–Mo65, Ni50–O67, Ni51–Cl68, Ni54–O67, Ni57–Cl69, Ni61–Mo65 and 2 more formed"}, {"state": "the path's start", "is": "no minimum, but the point from which DFT's free relaxation began, as the potential's search placed it", "energy_eV": -0.48, "lengths_Å": {"Mo65–Cl69": 2.25, "Cl69–Ni51": 3.78}}, {"state": "the path's end", "is": "a minimum", "energy_eV": -2.91, "lengths_Å": {"Mo65–Cl69": 4.45, "Cl69–Ni51": 2.34}, "bonded_neighbours_Å": {"Ni51": "Cl69 2.34, 9 Ni at 2.40 to 2.52", "Mo65": "O66 1.68, O67 1.86, Ni52 2.27, Ni64 2.71, Ni49 2.72, Ni63 3.06, Cl68 2.34", "Cl69": "Ni50 2.26, Ni62 2.31, Ni51 2.34"}, "bader_charges_e": {"Ni51": 0.14, "Mo65": 1.9, "Cl69": -0.5, "sum over the atoms from the gas": -0.97}, "moments_muB": {"cell": 49.9, "Ni51": 0.8, "Mo65": 0.05, "Cl69": 0.08}, "work_function_eV": 5.21, "dipole_e_Å": -0.11, "other_bonds_since_the_reactants": "Ni49–Mo65, Ni49–O67, Ni50–Cl69, Ni52–Mo65, Ni62–Cl69, Ni63–Mo65, Ni63–Cl68, Ni64–Mo65 and 1 more formed"}]}, "structures": {"about": "Positions in Å of the reacting groups and the atoms that hold them, with the vacuum along +z. The slab is periodic in its plane, so two bonded atoms may be printed a cell apart. The minima and saddles are r²SCAN+rVV10's.", "the path's start": "Ni49 0.01 5.65 11.98; Ni50 3.68 -0.71 11.98; Ni51 2.46 1.41 11.99; Ni52 1.24 3.53 11.98; Ni62 1.23 -0.71 11.98; Ni63 0.01 1.41 11.98; Ni64 -1.22 3.53 12.00; Mo65 -0.53 1.60 16.22; O66 -0.60 2.20 17.79; O67 -1.16 2.78 15.20; Cl68 -1.77 -0.27 16.08; Cl69 1.63 1.22 15.67", "the path's end": "Ni49 0.03 5.66 12.04; Ni50 3.71 -0.70 11.99; Ni51 2.48 1.41 12.05; Ni52 1.31 3.51 11.93; Ni62 1.22 -0.72 12.04; Ni63 -0.04 1.44 12.13; Ni64 -1.29 3.53 11.93; Mo65 0.43 3.81 14.00; O66 1.53 4.54 15.05; O67 -1.04 4.83 13.49; Cl68 -0.30 1.66 14.56; Cl69 2.54 -0.10 13.83"}, "run_times": ["search for the step's paths with the learned potential PET-MAD and D3(BJ) (69 atoms): 3,558 s on 16 vCPUs (AMD EPYC).", "first guesses at the step's saddles with the learned potential PET-MAD and D3(BJ) (69 atoms): 207 s on 16 vCPUs (AMD EPYC).", "searches for saddles and their ends with a learned potential, and not DFT, 3 runs (69 atoms): 24 to 58 s each on one shared H100.", "turning groups about their bonds, with no energies: 3 s on 4 vCPUs (AMD EPYC).", "relaxations with a learned potential, and not DFT, 2 runs (69 atoms): 26 to 36 s each on one shared H100.", "checks of the proposed structures with the learned potential PET-MAD and D3(BJ), 2 runs (69 atoms): 34 to 85 s each on 8 vCPUs (AMD EPYC, Intel Xeon).", "r²SCAN+rVV10 relaxation in our DFT code, with the learned potential PET-MAD choosing the steps, 20 runs (64 to 69 atoms): 709 to 4,276 s each on 16 vCPUs (AMD EPYC, AMD EPYC 9755, Intel Xeon).", "r²SCAN+rVV10 single point in our DFT code, with a search for lower electronic states, 24 runs (64 to 69 atoms): 455 to 2,261 s each on 16 vCPUs (AMD EPYC, AMD EPYC 9755, Intel Xeon).", "r²SCAN+rVV10 relaxation of a molecule in our DFT code, with the learned potential PET-MAD choosing the steps (5 atoms): 17 s on 8 vCPUs (AMD EPYC).", "r²SCAN+rVV10 single point of a molecule in our DFT code, with a search for lower electronic states (5 atoms): 25 s on 8 vCPUs (AMD EPYC).", "r²SCAN+rVV10 search for saddles and their ends in our DFT code, with the learned potential PET-MAD choosing the steps, 2 runs (69 atoms): 3,998 to 20,461 s each on 16 vCPUs (AMD EPYC).", "search for the lowest product with the learned potential PET-MAD and D3(BJ) (69 atoms): 336 s on 16 vCPUs (AMD EPYC).", "rev-vdW-DF2 single point in our DFT code, with a search for lower electronic states, 4 runs (64 to 69 atoms): 174 to 412 s each on 16 vCPUs (AMD EPYC, AMD EPYC 9755, Intel Xeon).", "RPBE single point in our DFT code, with a search for lower electronic states, 4 runs (64 to 69 atoms): 315 to 525 s each on 16 vCPUs (Intel Xeon).", "rev-vdW-DF2 single point of a molecule in our DFT code, with a search for lower electronic states (5 atoms): 18 s on 8 vCPUs (AMD EPYC).", "RPBE single point of a molecule in our DFT code, with a search for lower electronic states (5 atoms): 9 s on 8 vCPUs (AMD EPYC).", "rev-vdW-DF2 single points on 2 structures in our DFT code, with a search for lower electronic states, 2 runs (69 atoms): 1,053 to 1,246 s each on 16 vCPUs (AMD EPYC 9755).", "RPBE single points on 2 structures in our DFT code, with a search for lower electronic states, 2 runs (69 atoms): 853 to 993 s each on 16 vCPUs (AMD EPYC 9755).", "r²SCAN+rVV10 force constants by finite differences in our DFT code, 6 runs (64 to 69 atoms): 980 to 6,939 s each on 16 vCPUs (AMD EPYC, AMD EPYC 9755, Intel Xeon).", "r²SCAN+rVV10 force constants by finite differences in our DFT code (5 atoms): 70 s on 8 vCPUs (AMD EPYC)."]}